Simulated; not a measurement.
{"material": "amorphous Zn₀.₉Sr₀.₁O₁ on GaN", "family": "amorphous insulators on GaN and silicon carbide", "design": {"channel": "GaN", "host": "Zn", "guest": "Sr", "share": 0.1, "nitrogen": 0}, "what": "one cell of amorphous Zn₀.₉Sr₀.₁O₁", "formula": "Sr7Zn61O68", "method": "Quenched from the melt with the learned potential PET-MAD, which also gave the vibrations, and relaxed with its cell in r²SCAN (our DFT code). The gap with vibrations is from one snapshot, so its difference from the gap at rest is noisy. A gap is at Γ. It passes over one filled level for every 20 anions, and up to as many empty ones that are spread over fewer than ten atoms. The optical permittivity is from r²SCAN in VASP.", "check_against_measurements": {"summary": "Barriers for holes were compared with 18 photoemission values from three groups, mostly of simple oxides on GaN. A change of insulator within one group's values was 0.63 eV off, against 1.03 eV for predicting no change, but among the metal oxides alone it was hardly better than predicting no change. Barriers for electrons failed the same check (1.6 eV off, no better than no change), and oxynitrides, the interface's own dipole and the other properties are unchecked.", "properties": {"barrier for holes": {"bar": "missed, with an error in a change of 0.63 eV, where 0.5 was allowed and predicting no change gives 1.03", "least_change_taken_as_resolved": "0.65 eV"}}, "failed": {"barrier for electrons": "an error in a change of 1.63 eV, against a bar of 0.50 and 1.60 for predicting no change"}}, "known_limit": "Against 12 measured cases on GaN and SiC, ten of this method's conduction edges were within about 0.8 eV, as often high as low. MgO's was about 3 eV too low, and that of an oxide of Al and Ti 1.5 eV too high. So a change in the barrier for electrons between insulators was no better than predicting none.", "caveats": ["By our own rule, a cell is partly crystallised if its cations' strongest Bragg peak is over half a perfect crystal's. Glassy ones have 0.15 to 0.4 of it, and some lie between.", "The hybrid's gaps of these glasses can miss those of real films by about 2 eV either way. Silica's is 9.9 eV against a measured 8.9 (Afanas'ev and Stesmans, 2000), and MgO's barriers on GaN are 2.3 eV for holes and 0.1 for electrons, against a measured 1.2 and 2.8 (Supardan and colleagues, 2019)."], "quench_ps": 15.6, "partly_crystallised": false, "density_g_cm3": 5.025, "optical_permittivity_zz": 3.977, "gap_ev": {"r2scan": 1.458, "hse06": 2.638, "dielectric_dependent_pbe0": 3.374, "dielectric_dependent_pbe0_with_vibrations": 3.266}, "cations": {"Sr": {"anions_around": 6.143, "median_bond_angstrom": 2.587}, "Zn": {"anions_around": 3.836, "median_bond_angstrom": 1.97}}, "largest_force_left_ev_angstrom": 0.056, "structure_from_learned_potential": {"lattice_angstrom": [[12.386, 0.0, 0.0], [0.0, 12.386, 0.0], [0.0, 0.0, 12.386]], "sites_fractional": [["O", 0.9838, 0.3616, 0.4143], ["Zn", 0.089, 0.1722, 0.8323], ["O", 0.8968, 0.9618, 0.5857], ["O", 0.1202, 0.496, 0.2663], ["Zn", 0.9213, 0.5934, 0.088], ["O", 0.6426, 0.8508, 0.6333], ["Zn", 0.371, 0.2182, 0.821], ["Zn", 0.4247, 0.9671, 0.8551], ["Zn", 0.6351, 0.5556, 0.802], ["O", 0.0602, 0.628, 0.0271], ["Zn", 0.6772, 0.9156, 0.3312], ["O", 0.6541, 0.8388, 0.9112], ["O", 0.7526, 0.6658, 0.7722], ["O", 0.0468, 0.0391, 0.897], ["Zn", 0.8831, 0.9516, 0.4356], ["O", 0.5068, 0.4962, 0.7151], ["Zn", 0.4788, 0.5412, 0.5637], ["Zn", 0.5517, 0.3568, 0.7427], ["Zn", 0.6274, 0.7488, 0.5096], ["O", 0.8296, 0.8665, 0.3262], ["Sr", 0.275, 0.8521, 0.105], ["O", 0.7209, 0.5669, 0.2651], ["Sr", 0.8, 0.2398, 0.8155], ["Zn", 0.7866, 0.699, 0.333], ["Zn", 0.7474, 0.9722, 0.6473], ["O", 0.6666, 0.0832, 0.567], ["Zn", 0.271, 0.3937, 0.9616], ["O", 0.3733, 0.4383, 0.509], ["Zn", 0.589, 0.5309, 0.3294], ["O", 0.6459, 0.4437, 0.0709], ["O", 0.4972, 0.3007, 0.8767], ["O", 0.4086, 0.191, 0.6764], ["Zn", 0.9357, 0.3748, 0.5605], ["Zn", 0.1328, 0.7444, 0.4924], ["O", 0.5366, 0.3817, 0.2829], ["Zn", 0.3462, 0.9131, 0.3953], ["Zn", 0.3941, 0.4476, 0.3561], ["Zn", 0.5056, 0.7446, 0.2579], ["Zn", 0.5396, 0.1643, 0.9724], ["Zn", 0.7866, 0.7445, 0.9082], ["Zn", 0.5218, 0.3898, 0.9977], ["Zn", 0.3003, 0.6763, 0.3071], ["O", 0.6273, 0.7747, 0.3465], ["Zn", 0.1325, 0.2448, 0.6105], ["Zn", 0.0535, 0.7827, 0.9717], ["Zn", 0.4947, 0.9123, 0.6405], ["O", 0.4021, 0.0997, 0.9325], ["Zn", 0.7805, 0.1348, 0.0902], ["O", 0.1489, 0.7608, 0.8499], ["O", 0.8667, 0.5092, 0.6085], ["O", 0.8979, 0.434, 0.0774], ["Zn", 0.944, 0.1112, 0.5908], ["O", 0.3037, 0.3306, 0.2882], ["O", 0.6519, 0.0593, 0.3271], ["O", 0.5233, 0.6638, 0.8406], ["Zn", 0.3375, 0.7314, 0.5551], ["O", 0.4435, 0.5843, 0.291], ["Zn", 0.3327, 0.2, 0.3806], ["Zn", 0.0246, 0.607, 0.3064], ["Zn", 0.3886, 0.5827, 0.787], ["Zn", 0.127, 0.6667, 0.7132], ["Zn", 0.7756, 0.4672, 0.9837], ["O", 0.5163, 0.2457, 0.1017], ["Zn", 0.7354, 0.5264, 0.5355], ["O", 0.4764, 0.2174, 0.4502], ["O", 0.372, 0.8203, 0.2756], ["O", 0.2399, 0.856, 0.5063], ["O", 0.8809, 0.2447, 0.6324], ["Zn", 0.636, 0.3136, 0.1757], ["O", 0.0317, 0.6308, 0.4523], ["Zn", 0.5538, 0.076, 0.4502], ["O", 0.9135, 0.6664, 0.2276], ["Zn", 0.7687, 0.1598, 0.3433], ["Zn", 0.5201, 0.7618, 0.9666], ["O", 0.0312, 0.7482, 0.6265], ["O", 0.753, 0.4486, 0.8334], ["O", 0.5545, 0.0096, 0.774], ["Zn", 0.9184, 0.6631, 0.5554], ["O", 0.0217, 0.5604, 0.794], ["Sr", 0.2777, 0.0389, 0.5849], ["O", 0.4517, 0.9702, 0.5008], ["Zn", 0.6245, 0.7683, 0.7628], ["O", 0.2559, 0.6417, 0.4462], ["O", 0.2818, 0.0554, 0.3542], ["O", 0.0861, 0.3862, 0.6319], ["O", 0.0872, 0.2128, 0.2442], ["O", 0.7701, 0.2388, 0.1999], ["O", 0.0889, 0.1129, 0.6743], ["O", 0.5307, 0.6863, 0.1073], ["O", 0.8933, 0.0336, 0.0722], ["Zn", 0.4121, 0.3222, 0.1799], ["O", 0.2866, 0.6726, 0.6981], ["Zn", 0.0014, 0.2177, 0.3686], ["O", 0.3554, 0.9142, 0.7207], ["Zn", 0.0467, 0.4104, 0.7747], ["Zn", 0.1617, 0.5543, 0.1253], ["Zn", 0.4099, 0.5796, 0.1255], ["O", 0.689, 0.1255, 0.9644], ["O", 0.6511, 0.2607, 0.6914], ["O", 0.7389, 0.2944, 0.4231], ["Sr", 0.8906, 0.8457, 0.1422], ["O", 0.2318, 0.2465, 0.8912], ["O", 0.2064, 0.0529, 0.1016], ["O", 0.809, 0.0246, 0.7896], ["O", 0.9128, 0.8344, 0.9189], ["O", 0.3848, 0.8389, 0.94], ["Zn", 0.5864, 0.3236, 0.4234], ["Zn", 0.3829, 0.295, 0.5655], ["Sr", 0.0104, 0.9043, 0.7401], ["O", 0.9072, 0.1087, 0.4168], ["Zn", 0.6747, 0.9906, 0.8742], ["O", 0.605, 0.4797, 0.4816], ["Sr", 0.8487, 0.4088, 0.2757], ["Zn", 0.7388, 0.2268, 0.5639], ["Zn", 0.863, 0.5526, 0.7629], ["O", 0.2418, 0.2362, 0.5081], ["O", 0.2743, 0.6554, 0.1512], ["O", 0.0771, 0.8666, 0.0992], ["Zn", 0.0591, 0.0158, 0.053], ["Zn", 0.5587, 0.1325, 0.6795], ["Zn", 0.1441, 0.5946, 0.9009], ["O", 0.9963, 0.2996, 0.8692], ["Zn", 0.2658, 0.1367, 0.9964], ["O", 0.3883, 0.4373, 0.0659], ["Zn", 0.0155, 0.3674, 0.0069], ["Zn", 0.8901, 0.9946, 0.9196], ["Zn", 0.299, 0.7949, 0.807], ["O", 0.7728, 0.6765, 0.4913], ["Sr", 0.1653, 0.4657, 0.4666], ["Zn", 0.6635, 0.5998, 0.121], ["O", 0.27, 0.5159, 0.8677], ["Zn", 0.1558, 0.349, 0.2213], ["Zn", 0.1892, 0.1002, 0.2462], ["O", 0.4888, 0.6949, 0.5547], ["O", 0.7829, 0.6356, 0.0226], ["O", 0.1527, 0.3988, 0.0669]]}, "structure_after_r2scan": {"lattice_angstrom": [[11.997, -0.146, -0.261], [-0.146, 12.375, 0.094], [-0.261, 0.094, 12.673]], "sites_fractional": [["O", 0.99, 0.359, 0.4321], ["Zn", 0.093, 0.1771, 0.8322], ["O", 0.8974, 0.9622, 0.5918], ["O", 0.0947, 0.4911, 0.2618], ["Zn", 0.9153, 0.5956, 0.0913], ["O", 0.6396, 0.8494, 0.6332], ["Zn", 0.374, 0.2198, 0.814], ["Zn", 0.4231, 0.966, 0.8482], ["Zn", 0.6234, 0.563, 0.8039], ["O", 0.0552, 0.6311, 0.0272], ["Zn", 0.6855, 0.9168, 0.3383], ["O", 0.6506, 0.8398, 0.9052], ["O", 0.7485, 0.6657, 0.7755], ["O", 0.0543, 0.0413, 0.8958], ["Zn", 0.8956, 0.953, 0.4436], ["O", 0.4951, 0.4918, 0.7126], ["Zn", 0.4742, 0.534, 0.5606], ["Zn", 0.5728, 0.366, 0.7524], ["Zn", 0.6258, 0.7471, 0.5113], ["O", 0.8419, 0.868, 0.333], ["Sr", 0.2883, 0.8602, 0.106], ["O", 0.7294, 0.5631, 0.2681], ["Sr", 0.8078, 0.239, 0.8126], ["Zn", 0.7899, 0.7001, 0.3354], ["Zn", 0.7466, 0.9745, 0.649], ["O", 0.665, 0.0874, 0.5711], ["Zn", 0.2648, 0.3919, 0.9649], ["O", 0.3632, 0.4306, 0.5], ["Zn", 0.5942, 0.5233, 0.3271], ["O", 0.645, 0.4394, 0.0757], ["O", 0.505, 0.3018, 0.8742], ["O", 0.3924, 0.1893, 0.6698], ["Zn", 0.9451, 0.3768, 0.5741], ["Zn", 0.1241, 0.7452, 0.4901], ["O", 0.5366, 0.3744, 0.2789], ["Zn", 0.3429, 0.9126, 0.3916], ["Zn", 0.3922, 0.4413, 0.352], ["Zn", 0.5096, 0.7421, 0.2553], ["Zn", 0.5471, 0.166, 0.9711], ["Zn", 0.7852, 0.7438, 0.9101], ["Zn", 0.518, 0.3866, 0.9962], ["Zn", 0.3007, 0.6767, 0.3061], ["O", 0.631, 0.7753, 0.3499], ["Zn", 0.1421, 0.2487, 0.6184], ["Zn", 0.0569, 0.7862, 0.9766], ["Zn", 0.4909, 0.915, 0.6399], ["O", 0.4069, 0.0978, 0.9226], ["Zn", 0.7934, 0.1412, 0.0926], ["O", 0.1446, 0.7592, 0.8516], ["O", 0.8649, 0.5056, 0.6135], ["O", 0.8956, 0.4349, 0.0744], ["Zn", 0.9493, 0.1124, 0.5935], ["O", 0.3005, 0.3252, 0.2801], ["O", 0.658, 0.0599, 0.3368], ["O", 0.5085, 0.6638, 0.8395], ["Zn", 0.3338, 0.7301, 0.5541], ["O", 0.4437, 0.5794, 0.2894], ["Zn", 0.3231, 0.1963, 0.3776], ["Zn", 0.0244, 0.6184, 0.3063], ["Zn", 0.374, 0.5713, 0.778], ["Zn", 0.1158, 0.664, 0.7137], ["Zn", 0.7668, 0.4657, 0.9805], ["O", 0.5089, 0.241, 0.0971], ["Zn", 0.7336, 0.5172, 0.531], ["O", 0.4692, 0.214, 0.4522], ["O", 0.377, 0.8209, 0.2782], ["O", 0.237, 0.854, 0.5003], ["O", 0.8881, 0.2433, 0.6387], ["Zn", 0.6376, 0.3083, 0.1765], ["O", 0.0188, 0.6314, 0.4504], ["Zn", 0.555, 0.0737, 0.4505], ["O", 0.9146, 0.6797, 0.2199], ["Zn", 0.7854, 0.1606, 0.3511], ["Zn", 0.5191, 0.7584, 0.9657], ["O", 0.0282, 0.7537, 0.6229], ["O", 0.7355, 0.445, 0.8327], ["O", 0.5526, 0.0141, 0.7668], ["Zn", 0.913, 0.6626, 0.5594], ["O", 0.0164, 0.5593, 0.792], ["Sr", 0.2653, 0.033, 0.5782], ["O", 0.4469, 0.9716, 0.5017], ["Zn", 0.6178, 0.7702, 0.7617], ["O", 0.2506, 0.6443, 0.439], ["O", 0.2714, 0.0509, 0.3496], ["O", 0.1071, 0.3913, 0.6403], ["O", 0.0725, 0.215, 0.2506], ["O", 0.7743, 0.2339, 0.2051], ["O", 0.0988, 0.1151, 0.6815], ["O", 0.5331, 0.6877, 0.1087], ["O", 0.906, 0.0426, 0.0684], ["Zn", 0.4092, 0.3213, 0.1749], ["O", 0.2774, 0.6699, 0.6948], ["Zn", 0.0474, 0.2197, 0.4013], ["O", 0.3497, 0.9088, 0.7164], ["Zn", 0.0936, 0.4211, 0.7844], ["Zn", 0.1531, 0.5539, 0.1299], ["Zn", 0.4073, 0.5794, 0.1273], ["O", 0.6982, 0.1256, 0.9644], ["O", 0.6514, 0.2651, 0.6848], ["O", 0.7431, 0.2927, 0.4238], ["Sr", 0.8999, 0.8602, 0.1503], ["O", 0.2404, 0.2498, 0.8925], ["O", 0.2202, 0.065, 0.1049], ["O", 0.8113, 0.0272, 0.79], ["O", 0.9124, 0.839, 0.9247], ["O", 0.3836, 0.8401, 0.9379], ["Zn", 0.5865, 0.316, 0.4188], ["Zn", 0.3791, 0.2917, 0.5594], ["Sr", 0.0108, 0.9032, 0.747], ["O", 0.9277, 0.1097, 0.4268], ["Zn", 0.675, 0.9936, 0.8707], ["O", 0.5964, 0.4713, 0.4774], ["Sr", 0.8731, 0.3988, 0.2778], ["Zn", 0.7424, 0.2307, 0.5646], ["Zn", 0.8553, 0.547, 0.7635], ["O", 0.2074, 0.2247, 0.486], ["O", 0.2719, 0.6565, 0.1531], ["O", 0.0885, 0.8723, 0.0988], ["Zn", 0.0724, 0.0211, 0.0475], ["Zn", 0.553, 0.1387, 0.6735], ["Zn", 0.1342, 0.6004, 0.9049], ["O", 0.0065, 0.3084, 0.8638], ["Zn", 0.2832, 0.1417, 0.9982], ["O", 0.3879, 0.4405, 0.0624], ["Zn", 0.0078, 0.3728, 0.9985], ["Zn", 0.8933, 0.9986, 0.921], ["Zn", 0.2985, 0.7892, 0.8058], ["O", 0.7668, 0.6705, 0.4903], ["Sr", 0.1595, 0.4706, 0.468], ["Zn", 0.6657, 0.5939, 0.1255], ["O", 0.2418, 0.5008, 0.8538], ["Zn", 0.147, 0.3478, 0.2165], ["Zn", 0.1768, 0.1051, 0.2416], ["O", 0.4861, 0.6878, 0.556], ["O", 0.7734, 0.6303, 0.0174], ["O", 0.1498, 0.4021, 0.0688]]}, "run_times": ["r²SCAN and HSE06 on the channel's crystal in our DFT code (4 atoms): 11 s on 16 vCPUs (Intel Xeon).", "melt, quench and vibrations of the glass with PET-MAD, 6 runs (136 atoms): 1,407 to 2,092 s each on 4 vCPUs (AMD EPYC, Intel Xeon).", "r²SCAN relaxation of the glass in our DFT code, 6 runs (136 atoms): 354 to 804 s each on 16 vCPUs (Intel Xeon).", "levels of the glass in our DFT code, once with HSE06 and twice with dielectric-dependent PBE0, 6 runs (136 atoms): 603 to 1,411 s each on 16 vCPUs (Intel Xeon).", "melt and quench of the insulator on the channel with PET-MAD, 10 runs (319 atoms): 986 to 1,556 s each on 16 vCPUs (AMD EPYC, Intel Xeon).", "r²SCAN relaxation of the stack in our DFT code, 10 runs (409 atoms): 447 to 1,388 s each on 16 vCPUs (Intel Xeon)."]}